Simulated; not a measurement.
{"formula": "NaF", "space_group": "Fm-3m", "property": "the elastic constants, and the bulk, shear and Young's moduli", "method": {"name": "small strains, starting from the crystal as relaxed in BEEF-vdW", "program": "VASP 6.6.1", "run_in": "BEEF-vdW", "as_run": ["VASP strained the relaxed crystal, in BEEF-vdW."], "in_general": "The cell is strained slightly along each independent direction, its atoms are relaxed, and the elastic constants are read from the stresses, in the ground state's own method and magnetic order. The moduli are Hill's means for a dense polycrystal at 0 K. They say how a perfect crystal gives at first, and nothing of when it yields or breaks. Our DFT code, VASP or ABINIT gives the forces and stresses, and our own scripts fit the constants to them. Outside our DFT code they also relax the atoms, and they correct VASP's stress for its cutoff."}, "notes": ["VASP strained the relaxed crystal, in BEEF-vdW."], "structure": {"cell": {"a": 4.731}, "sites": [["Na", "4a", 0, 0, 0], ["F", "4b", 0.5, 0.5, 0.5]], "relaxed_in": "BEEF-vdW", "starting_structure": "a measured one from the Crystallography Open Database"}, "values": {"bulk_modulus_in_GPa": 44, "shear_modulus_in_GPa": 32, "Young's_modulus_in_GPa": 77}, "notes_on_the_results": {"notes": ["Elastic constants in GPa (atoms relaxed under strains of about 1%): C₁₁ = 89.9, C₁₂ = 21.0, C₄₄ = 30.0.", "A polycrystal, by Hill's mean: bulk modulus 44.0 GPa, shear modulus 31.7 GPa, Young's modulus 76.7 GPa, Poisson's ratio 0.21."]}, "run_times": {"this_calculation": ["The learned potential PET-OMat, finite-difference Hessian to precondition DFT's relaxation, 2 runs (2 atoms): 1 s each on 4 vCPUs (AMD EPYC).", "VASP, BEEF-vdW relaxation in a fixed cell for the elastic constants, 2 runs (2 atoms, 9×9×9 k-mesh, 1 step): 12 to 15 s each on 16 vCPUs (AMD EPYC).", "Together these used 7.3 vCPU-minutes."]}}